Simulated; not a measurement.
{"formula": "Ag5SbS4", "space_group": "Cmc2_1", "property": "each d shell's own U and V, and the gap and moments with them", "method": {"name": "linear response for U and V, starting from the crystal as relaxed in r²SCAN", "program": "dft", "settings": {"element": "Ag"}, "run_in": "PBEsol+U+V", "as_run": ["Linear response in the DFT code, in PBEsol, gives this crystal no U. Ag has a full d shell, with every orbital at least 97% filled, and a full shell barely responds to a shift of its levels, so that a U from it would mean nothing."], "in_general": "U, the repulsion within a d shell, and V, that with the ligands' p shells, come from their occupations' response to shifted levels, self-consistently in PBEsol, on the ground state's structure and magnetic order. A U belongs to its functional and orbitals, here the 2+ ions'. Gaps missed measured ones by 0.7 eV on average. A 3d oxide's valence top can be falsely O p, as in LiCoO₂. The DFT code calculates the states, their responses and each U and V. Our own scripts take means, gaps and orbitals' shares from its outputs, and the middle of any V that it gives only as a range."}, "structure": {"cell": {"a": 7.79, "b": 12.387, "c": 8.811}, "sites": [["Ag", "4a", 0, 0.1426, 0], ["Ag", "8b", 0.1927, 0.0592, 0.3485], ["Ag", "8b", 0.1845, 0.3776, 0.161], ["Sb", "4a", 0, 0.3267, 0.5645], ["S", "4a", 0, 0.0254, 0.6522], ["S", "4a", 0, 0.4843, 0.9713], ["S", "8b", 0.2318, 0.2659, 0.3974]], "relaxed_in": "r²SCAN", "starting_structure": "a measured one from the Crystallography Open Database"}, "values": {"mean_U_by_linear_response_in_eV": null, "mean_V_to_the_ligands_by_linear_response_in_eV": null, "band_gap_by_PBEsol+U+V_in_eV": null, "largest_moment_of_an_atom_by_PBEsol+U+V_in_μB": null, "d_share_of_the_valence-band_top_by_PBEsol+U+V_in_%": null}, "notes_on_the_results": {"notes": ["Linear response in the DFT code, in PBEsol, gives this crystal no U. Ag has a full d shell, with every orbital at least 97% filled, and a full shell barely responds to a shift of its levels, so that a U from it would mean nothing."]}, "run_times": {"this_calculation": ["PBEsol+U+V ground state (20 atoms, 6 k-points): 7 s on 32 vCPUs (AMD EPYC)."]}}